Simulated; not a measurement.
{"formula": "Rb3AuSe2", "space_group": "R-3c", "property": "relaxed structure and formation energy", "method": {"name": "r²SCAN+rVV10", "program": "dft"}, "notes": ["A learned potential took the relaxation's first steps, and DFT finished it. No distortion of lower symmetry was looked for, except any that an order of spins or orbitals brings, so the crystal may be unstable against one.", "The values with spin–orbit coupling rest on a further run, with no atom moved. All the others leave it out.", "The hull is built from a list of measured and predicted phases of these elements, in the same method. Most of those were relaxed by a learned potential and then loosely by DFT, which in a few left the potential's cell as it was.", "In our tests the cohesive energies of 22 transition metals missed by 0.4 eV per atom on average, and a compound carries its elements' errors in proportion.", "The formation energy is relative to bcc Rb, fcc Au and trigonal Se.", "Our list of phases has no other structure of this formula, so none was compared.", "The gap in r²SCAN+rVV10 is typically 20 to 30% too narrow, by our tests.", "With spin–orbit coupling a gap in r²SCAN+rVV10 is usually too narrow, so it needn't be nearer the real one than the gap without."], "values": {"formation_energy_eV_per_atom": -1.085, "energy_above_hull_meV_per_atom": 0, "cohesive_energy_eV_per_atom": 3.04, "band_gap_eV": 2.36, "gap_is_direct": true, "least_direct_gap_eV": 2.36, "density_g_per_cm3": 4.43, "volume_Å3_per_atom": 38.15, "magnetic_order": "none", "formation_energy_with_spin_orbit_eV_per_atom": -1.079, "band_gap_with_spin_orbit_eV": 2.22, "least_direct_gap_with_spin_orbit_eV": 2.22, "dimensions_of_bonding": 3, "is_polar": false, "nearest_neighbours_Å": {"Au–Se": 2.43, "Rb–Se": 3.43}, "neighbours": {"Rb": "4 Se (2 at 3.43 and 2 at 3.46 Å) [RbSe₄, with angles of 78, 106, 111 and 127°]", "Au": "2 Se at 2.43 Å (180° apart)", "Se": "1 Au at 2.43 Å and 6 Rb (3 at 3.43 and 3 at 3.46 Å)"}, "shortest_distances_of_other_pairs_Å": {"Rb–Au": 3.65}, "lowest_mixture_of_other_formulas": [{"formula": "RbAuSe", "space_group": "Cmcm", "share_of_atoms": 0.5, "formation_energy_eV_per_atom": -0.816, "structure_is_from": "the Materials Project"}, {"formula": "Rb2Se", "space_group": "Pnma", "share_of_atoms": 0.5, "formation_energy_eV_per_atom": -1.264, "structure_is_by_analogy": true}], "energy_above_that_mixture_meV_per_atom": -45}, "structure": {"cell": {"a": 9.268, "c": 18.462}, "sites": [["Rb", "18e", 0.2901, 0, 0.25], ["Au", "6b", 0, 0, 0], ["Se", "12c", 0, 0, 0.1317]], "relaxed_in": "r²SCAN+rVV10", "before_relaxation": {"source": "a calculated one, made by putting other elements into a structure from the Materials Project or the Crystallography Open Database and relaxing it with the learned potential PET-OMat", "space_group": "R-3c", "cell": {"a": 9.484, "c": 18.777}, "sites": [["Rb", "18e", 0.2914, 0, 0.25], ["Au", "6b", 0, 0, 0], ["Se", "12c", 0, 0, 0.131]]}}, "notes_on_the_results": {"notes": ["The Rb₂Se in the mixture lies 3 meV per atom below a measured form, which is in space group Fm-3m (COD 1535077).", "The relaxed crystal is itself among the listed phases, one built by analogy with a form of K₃AuSe₂.", "No moments survive from a start with parallel spins.", "The band gap is direct, at Γ."], "on_the_method": {"known_error": "On compounds with a large volume per atom in our tests, it missed measured formation enthalpies by 0.06 eV per atom and volumes by 1.7% on average. Its competing phases and elements may have used any of our builds. Put on one zero, their energies agreed within 0.13 meV per atom in nine of ten, but about one magnetic run in fifty ended in another state."}}, "run_times": {"relaxation_and_ground_state": ["The learned potential PET-MAD, first guess at the structure, which DFT may not use (12 atoms): 10 s on 4 vCPUs (AMD EPYC).", "r²SCAN+rVV10 single point, 2 runs (12 atoms, 3×3×3 k-mesh): 6 s and 14 s (spin-polarised) on 4 vCPUs (AMD EPYC).", "r²SCAN+rVV10 relaxation (12 atoms, 3×3×3 k-mesh, 6 steps): 20 s on 4 vCPUs (AMD EPYC).", "r²SCAN+rVV10 relaxation (12 atoms, 80 k-points, 2 steps): 7 s on 16 vCPUs (AMD EPYC).", "r²SCAN+rVV10 single point with band energies (12 atoms, 3×3×3 k-mesh, bands at 35 k-points): 7 s on 16 vCPUs (AMD EPYC).", "r²SCAN+rVV10 single point with band energies (12 atoms, 3×3×3 k-mesh, bands at 3 k-points): 11 s on 4 vCPUs (AMD EPYC).", "r²SCAN+rVV10+SOC single point with band energies, 2 runs (12 atoms, 3×3×3 k-mesh): 11 s (bands at 9 k-points) and 11 s (with a search for the band edges over many further k-points) on 16 vCPUs (AMD EPYC).", "Together these used 14 vCPU-minutes."]}}